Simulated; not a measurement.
{"formula": "LaCoGe3", "space_group": "I4mm", "property": "relaxed structure and ground state", "method": {"name": "PBE0", "program": "dft", "in_general": "The crystal is relaxed with density functional theory in a plane-wave PAW code, using PBE0, a hybrid functional with a quarter of exact exchange, with spin. DFT starts from a learned potential's guess (PET-MAD or PET-OMat) where that lies near the starting structure, and from the starting structure too where the guess goes far. A few collinear magnetic orders are tried wherever a moment survives, and the relaxation keeps the starting symmetry unless such an order lowers it. All this is at 0 K, for perfectly ordered crystals, without zero-point energy, spin–orbit coupling, a Hubbard U or long-range dispersion forces. Here r²SCAN relaxes each crystal first and searches its magnetic orders. PBE0 then relaxes it again on a coarser k-mesh, and its energy is corrected to the usual mesh by the change that r²SCAN shows between the two. In HSE06, where we tested it, that leaves an error of about 2 meV per atom in an insulator, and up to 20 in a metal. Where both functionals give a crystal no moments and a gap of over 0.15 eV, and r²SCAN shows that the coarser mesh displaces its structure, that is corrected in the same way.", "caveats": ["The hcp Co that was compared keeps the crystal's symmetry. In our tests in HSE06, a state of its d orbitals with lower symmetry lay up to 0.11 eV per atom below that, though still above fcc Co."]}, "notes": ["PBE0 began from r²SCAN's result, and ran on a coarser k-mesh. Its energy is corrected to the usual mesh by the change that r²SCAN shows between the two, which in a metal leaves it uncertain by 5 to 20 meV per atom.", "The hcp Co that was compared keeps the crystal's symmetry. In our tests in HSE06, a state of its d orbitals with lower symmetry lay up to 0.11 eV per atom below that, though still above fcc Co."], "values": {"volume_Å3_per_atom": 18.28, "density_g_per_cm3": 7.55, "formation_energy_eV_per_atom": -0.505, "band_gap_eV": 0.0, "magnetic_order": "none"}, "structure": {"cell": {"a": 4.317, "c": 9.808}, "sites": [["La", "2a", 0, 0, 0], ["Co", "2a", 0, 0, 0.333], ["Ge", "2a", 0, 0, 0.5655], ["Ge", "4b", 0, 0.5, 0.2413]], "relaxed_in": "PBE0", "starting_structure": "a measured one from the Crystallography Open Database", "before_relaxation": {"space_group": "I4mm", "cell": {"a": 4.35, "c": 9.868}, "sites": [["La", "2a", 0, 0, 0], ["Co", "2a", 0, 0, 0.3361], ["Ge", "2a", 0, 0, 0.5659], ["Ge", "4b", 0, 0.5, 0.2353]]}}, "measured": ["Measured at an unlisted temperature: a = 4.350 Å and c = 9.868 Å (Pecharsky et al., Physical Review B 47, 11839, 1993; COD 1527923). The relaxed volume is 2.1% smaller. In the measured cell, the relaxed fractional coordinates put every atom within 0.05 Å of its measured place."], "notes_on_the_results": {"notes": ["Relaxed LaCoGe₃: space group I4mm, 5 atoms in the primitive cell, 18.28 Å³ per atom, 7.55 g/cm³", "Neighbours: La has 12 Ge (4 at 3.12, 4 at 3.20 and 4 at 3.33 Å) and 5 Co (1 at 3.27 and 4 at 3.46 Å). Co has 5 Ge (1 at 2.28 and 4 at 2.34 Å) and 5 La (1 at 3.27 and 4 at 3.46 Å). Ge1 has 1 Co at 2.28 Å, 4 Ge at 2.76 Å and 4 La at 3.12 Å. Ge2 has 2 Co at 2.34 Å (135° apart), 6 Ge (2 at 2.76 and 4 at 3.05 Å) and 4 La (2 at 3.20 and 2 at 3.33 Å).", "Formation energy: −0.505 eV per atom, from double hcp La (space group P6_3/mmc), ferromagnetic fcc Co (space group Fm-3m; PBE0 puts this form 130 meV per atom lower than hcp Co) and Ge (space group Fd-3m).", "Magnetism: no moments. No lower state with moments came from a search in r²SCAN, or from a start with high spins in PBE0.", "r²SCAN had relaxed the crystal to 18.58 Å³ per atom.", "Band gap (PBE0): none, so it is a metal."]}, "run_times": {"this_calculation": ["r²SCAN single point, 13 runs: from 8 s (5 atoms, 400 k-points, light settings) to 30 s (10 atoms, 216 k-points, spin-polarised, light settings) on 4 vCPUs (AMD EPYC), summing to 3.1 min.", "r²SCAN single point (10 atoms, 256 k-points, spin-polarised, light settings): 16 s on 16 vCPUs (AMD EPYC).", "r²SCAN relaxation (5 atoms, 400 k-points, 4 steps): 13 s on 4 vCPUs (AMD EPYC).", "PBE0 single point, 3 runs (5 atoms, 147 k-points): from 56 s to 2.5 min (spin-polarised) on 16 vCPUs (AMD EPYC), summing to 5.6 min.", "PBE0 relaxation (5 atoms, 147 k-points, 5 steps): 12 min on 16 vCPUs (AMD EPYC).", "Together these used 4.9 vCPU-hours."]}}